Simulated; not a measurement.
{"formula": "SrNpO2(SeO3)2", "space_group": "P-1", "property": "relaxed structure and formation energy", "method": {"name": "r²SCAN+U (U = 1 eV on Np)", "program": "dft", "known_error": "On 18 oxides and halides of Np and Pu in our tests, each left out of the fit of its elements' energies, it missed measured formation enthalpies by 0.04 eV per atom on average, but, partly against estimated enthalpies, it put some halides 0.05 to 0.27 too low."}, "notes": ["A learned potential took the relaxation's first steps, and DFT finished it. No distortion of lower symmetry was looked for, except any that an order of spins or orbitals brings, so the crystal may be unstable against one.", "The values with spin–orbit coupling rest on a further run, with no atom moved and the spins started along c. All the others leave it out.", "The hull is built from a list of measured and predicted phases of these elements, in the same method. Most of those were relaxed by a learned potential and then loosely by DFT, which in a few left the potential's cell as it was.", "The energies of the metals with a U, and of O₂, F₂ and Cl₂, each have a shift that is fitted to measured formation enthalpies.", "A label such as Se1 counts that element's sites, in the structure's order.", "The formation energy is relative to fcc Sr (ferromagnetic in r²SCAN, unlike the real metal; the moments lower that metal by about 8 meV per Sr atom), Np's fitted energy, trigonal Se and O₂'s fitted energy.", "Our list of phases has no other structure of this formula, so none was compared.", "The moments on neptunium are the spins alone, without the orbital moment, which opposes the spin and is usually as large or larger. The real moments on neptunium, and their order, may be quite different, or they may vanish.", "Neptunium has no stable isotope, so this crystal is radioactive.", "The formation energy isn't corrected for spin–orbit coupling.", "In our tests on NpO₂ and PuO₂, the gap in r²SCAN+U was 0.9 to 1.4 eV too narrow (against the measured gaps in McCleskey et al., J. Appl. Phys. 113, 013515, 2013).", "With spin–orbit coupling a gap in r²SCAN+U is usually too narrow, so it needn't be nearer the real one than the gap without.", "r²SCAN+U can choose the wrong magnetic order, or give one to a crystal that really has none."], "caution": "Some of these results are doubtful; see the notes after them.", "structure": {"cell": {"a": 5.718, "b": 6.802, "c": 11.281, "alpha": 104.37, "beta": 93.95, "gamma": 109.71}, "sites": [["Sr", "2i", 0.165, 0.252, 0.4389], ["Np", "2i", 0.3314, 0.7325, 0.836], ["Se", "2i", 0.1982, 0.1885, 0.8768], ["Se", "2i", 0.2295, 0.6957, 0.3418], ["O", "2i", 0.0576, 0.5167, 0.6563], ["O", "2i", 0.0672, 0.6574, 0.9089], ["O", "2i", 0.1789, 0.8975, 0.4424], ["O", "2i", 0.1807, 0.9792, 0.7523], ["O", "2i", 0.3838, 0.4128, 0.8408], ["O", "2i", 0.4056, 0.1948, 0.2415], ["O", "2i", 0.4216, 0.6263, 0.4273], ["O", "2i", 0.4056, 0.135, 0.9702]], "relaxed_in": "r²SCAN+U (U = 1 eV on Np)", "before_relaxation": {"source": "a guess, made by putting other elements into another crystal's structure, and relaxing or resizing it with learned potentials", "space_group": "P-1", "cell": {"a": 5.778, "b": 6.836, "c": 11.4, "alpha": 104.66, "beta": 94.19, "gamma": 109.41}, "sites": [["Sr", "2i", 0.1704, 0.2471, 0.4338], ["Np", "2i", 0.3275, 0.727, 0.836], ["Se", "2i", 0.2029, 0.1868, 0.8797], ["Se", "2i", 0.2233, 0.6904, 0.344], ["O", "2i", 0.0559, 0.5219, 0.6567], ["O", "2i", 0.0622, 0.6598, 0.9087], ["O", "2i", 0.1641, 0.8907, 0.4414], ["O", "2i", 0.1788, 0.9749, 0.7558], ["O", "2i", 0.3741, 0.4088, 0.8393], ["O", "2i", 0.4129, 0.2083, 0.2437], ["O", "2i", 0.4163, 0.6289, 0.4334], ["O", "2i", 0.4199, 0.1403, 0.9691]]}}, "values": {"formation_energy_eV_per_atom": -2.106, "energy_above_hull_meV_per_atom": 16, "band_gap_eV": 1.87, "gap_is_direct": false, "least_direct_gap_eV": 1.89, "density_g_per_cm3": 5.14, "volume_Å3_per_atom": 16.44, "magnetic_order": "antiferromagnetic", "kind_of_order_is_decided_in_this_method": false, "net_moment_μB_per_formula_unit": 0.0, "band_gap_with_spin_orbit_eV": 1.61, "dimensions_of_bonding": 3, "is_polar": false, "nearest_neighbours_Å": {"Se–O": 1.67, "Np–O": 1.76, "Sr–O": 2.45}, "neighbours": {"Sr": "8 O at 2.45 to 2.90 Å", "Np": "7 O (2 at 1.76 to 1.78 and 5 at 2.29 to 2.65 Å, the nearest two 179° apart)", "Se1 and Se2": "3 O at 1.67 to 1.79 Å [SeO₃ trigonal pyramid]", "O1": "1 Se at 1.79 Å, 1 Np at 2.29 Å and 2 Sr at 2.69 and 2.90 Å", "O2": "1 Np at 1.76 Å", "O3 and O7": "1 Se at 1.67 Å and 2 Sr at 2.45 to 2.53 Å", "O4": "1 Se at 1.70 Å, 1 Np at 2.47 Å and 1 Sr at 2.58 Å", "O5": "1 Se at 1.70 Å and 1 Np at 2.31 Å", "O6": "1 Np at 1.78 Å and 1 Sr at 2.71 Å", "O8": "1 Se at 1.72 Å and 2 Np at 2.35 and 2.65 Å"}, "shortest_distances_of_other_pairs_Å": {"Sr–Sr": 3.94}, "lowest_mixture_of_other_formulas": [{"formula": "SrSeO4", "space_group": "P2_1/c", "share_of_atoms": 0.5, "formation_energy_eV_per_atom": -1.955, "structure_is_from": "the Materials Project"}, {"formula": "Np(SeO3)2", "space_group": "P2_1/c", "share_of_atoms": 0.375, "formation_energy_eV_per_atom": -1.832, "structure_is_from": "the Materials Project"}, {"formula": "NpO2", "space_group": "Fm-3m", "share_of_atoms": 0.125, "formation_energy_eV_per_atom": -3.662, "structure_is_from": "the Materials Project"}], "energy_above_that_mixture_meV_per_atom": 16}, "notes_on_the_results": {"notes": ["The lowest orders that were compared lie within 1 meV per magnetic atom of each other, so in this method the crystal would order only below about 10 K, if at all, unless other pairs of spins couple more strongly.", "Through its 8 O, Sr shares edges with 3 Sr, 1 Np and 2 Se, and corners with 2 Np and 3 Se. Through its 7 O, Np shares edges with 1 Sr, 1 Np and 1 Se, and corners with 2 Sr and 3 Se. Through its 3 O, Se1 shares an edge with 1 Np, and corners with 1 Sr and 2 Np. Through its 3 O, Se2 shares edges with 2 Sr, and corners with 2 Sr and 1 Np.", "The relaxed crystal is itself among the listed phases, one built by analogy with a form of SrUSe₂O₈.", "The magnetic order is undecided, since the lowest states are too close to rank with confidence.", "The gap depends on the order: in r²SCAN+U and on the same k-points, another state, with a net moment of 1.0 μB per formula unit, has a gap that is 0.09 eV narrower.", "Occupations of the f shells' natural orbitals, out of 1 for each spin, with U = 1 eV on Np: Np, majority 1.00, 0.63, 0.28 × 2, 0.13, 0.09, 0.04 and minority 0.59, 0.25 × 2, 0.10, 0.07, 0.04, 0.01. These 5f orbitals are found without spin–orbit coupling, which would mix them, so the real states are combinations of them.", "The electrons with a U may settle in several states, and this is the lowest that a search found in this cell.", "The band gap is indirect, from a point near k = (0.15, 0.26, −0.63) to the zone-boundary point k = (0.5, 0, −0.5). The least direct gap lies at a point near k = (0.22, 0.12, −0.63). Here k is in the reciprocal axes of the conventional cell."]}, "run_times": {"relaxation_and_ground_state": ["The learned potential PET-OMat, first guess at the structure, which DFT may not use (24 atoms): 16 s on 4 vCPUs (AMD EPYC).", "r²SCAN+U single point, 29 runs (spin-polarised): from 17 s (24 atoms, 18 k-points, light settings) to 5.5 min (24 atoms, 120 k-points) on 16 vCPUs (Intel Xeon), summing to 25 min.", "r²SCAN+U single point (24 atoms, 18 k-points, light settings): 55 s on 4 vCPUs (Intel Xeon).", "r²SCAN+U search for the lowest filling of the orbitals, 2 runs (24 atoms, 8 k-points, spin-polarised, light settings): 68 s to 1.8 min each on 4 vCPUs (Intel Xeon).", "r²SCAN+U relaxation (24 atoms, 24 k-points, spin-polarised, 9 steps): 2.9 min on 16 vCPUs (Intel Xeon).", "r²SCAN+U single point with band energies, 3 runs (24 atoms, spin-polarised): from 70 s (18 k-points, bands at 15 k-points) to 7.0 min (120 k-points, bands at 132 k-points) on 16 vCPUs (Intel Xeon), summing to 12 min.", "r²SCAN+U+SOC single point with band energies, 2 runs (24 atoms, 18 k-points): 8.9 min (bands at 15 k-points) and 98 min (with a search for the band edges over many further k-points) on 16 vCPUs (Intel Xeon).", "Together these used 39 vCPU-hours."]}}